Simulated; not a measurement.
{"formula": "Al5O3N3", "space_group": "Pmm2", "property": "quasiparticle band gap", "method": {"name": "G₀W₀ from r²SCAN, without phonons or spin–orbit coupling", "program": "dft", "known_error": "In our tests on 25 oxides such as SnO₂, CaO and LaAlO₃, G₀W₀ from r²SCAN missed 12 measured band gaps by 0.4 eV on average, either way, and lay 0.3 above 13 edges of absorption."}, "notes": ["Excitons absorb light below this gap: by some tens of meV in a covalent semiconductor, by up to several tenths of an eV in an oxide, and by 1 to 4 eV where molecular ions or separate groups, such as NO₂⁻ or VO₄³⁻, hold them.", "The DFT code gives the quasiparticle levels, and our own scripts extrapolate them in plane waves and k-points and interpolate them onto a denser mesh of k-points.", "Coordinates of k are in the reciprocal axes of the conventional cell."], "structure": {"cell": {"a": 3.059, "b": 9.286, "c": 4.369}, "sites": [["Al", "1a", 0, 0, 0], ["Al", "2g", 0, 0.3354, 0.0098], ["Al", "2h", 0.5, 0.1653, 0.5042], ["O", "1b", 0, 0.5, 0.8452], ["O", "2h", 0.5, 0.3075, 0.2291], ["N", "1c", 0.5, 0, 0.2529], ["N", "2g", 0, 0.1696, 0.7497]], "relaxed_in": "r²SCAN", "starting_structure": "a calculated one from the Alexandria database"}, "values": {"band_gap_eV": 6.27, "gap_type": "indirect, but nearly direct", "valence_top_at": "Γ", "conduction_bottom_at": "zone-boundary point k = (0.5, 0.5, 0)", "least_direct_gap_eV": 6.39, "least_direct_gap_at": "Γ", "numerical_error_eV": 0.13, "quasiparticle_weight_at_valence_top": 0.78, "quasiparticle_weight_at_conduction_bottom": 0.85, "gap_between_the_same_states_in_r²SCAN_eV": 4.16, "gap_between_the_same_states_with_bare_exchange_eV": 13.6}, "ground_state": {"method": "r²SCAN", "program": "dft", "energy_above_hull_meV_per_atom": 117, "band_gap_eV": 4.16, "magnetic_order": "none"}, "notes_on_the_results": {"notes": ["On 64 k-points, with the screening and the empty bands cut off at 100 eV, G₀W₀'s gap is an unconverged 5.65 eV. Extrapolating the mesh, from 32 and 64 points, changes that by 0.00 eV. Extrapolating the basis, by runs with harder PAW files and cutoffs of up to 260 eV on a coarser mesh, and by a remainder that is fitted to higher cutoffs in small cells, changes it by +0.63 eV. The numerical error is about ±0.13 eV, mostly from the basis."]}, "run_times": {"this_property": ["G₀W₀@r²SCAN quasiparticle energies with their ground state, 6 runs (11 atoms): from 8 s (6 k-points, 306 bands, 100 eV screening cutoff) to 1.8 min (6 k-points, 1,225 bands, 260 eV screening cutoff) on 4 vCPUs (AMD EPYC), summing to 3.9 min.", "r²SCAN single point with band energies (11 atoms, 72 k-points, bands at 17 k-points): 7 s on 4 vCPUs (AMD EPYC).", "Together these used 16 vCPU-minutes."]}}